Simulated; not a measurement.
{"formula": "La4RhSn", "space_group": "C2/c", "property": "plasma frequency and Fermi velocity", "method": {"name": "r²SCAN", "program": "The DFT code and BoltzTraP2 26.3.1", "known_error": "In our tests on 28 metals, its plasma frequencies missed the measured ones by 13% in the median and were mostly too high, most of all in the magnets Fe and FeSn, at 1.7 and 2.6 times the measured."}, "notes": ["BoltzTraP2 interpolated the bands from 3473 irreducible k-points. The sums over the Fermi surface are at 300 K, without spin–orbit coupling. The plasma frequency is Drude's, unscreened. All electrons are taken to have one mean free path λ, which isn't calculated. Correlations that make electrons heavier are left out."], "structure": {"cell": {"a": 16.003, "b": 6.004, "c": 8.237, "beta": 105.41}, "sites": [["La", "8f", 0.0785, 0.1451, 0.936], ["La", "8f", 0.1768, 0.3779, 0.6348], ["Rh", "4c", 0.25, 0.25, 0], ["Sn", "4e", 0, 0.356, 0.25]], "relaxed_in": "r²SCAN", "starting_structure": "a calculated one from the Alexandria database"}, "values": {"plasma_frequency_eV": 2.16, "rms_fermi_velocity_1e5_m_per_s": 2.68, "resistivity_times_mean_free_path_1e-16_ohm_m2": 30.8, "lowest_plasma_frequency_eV": 1.43, "highest_plasma_frequency_eV": 2.79, "resistivity_times_mean_free_path_along_best_axis_1e-16_ohm_m2": 20.2, "resistivity_times_mean_free_path_along_worst_axis_1e-16_ohm_m2": 58.2}, "ground_state": {"method": "r²SCAN", "program": "dft", "energy_above_hull_meV_per_atom": 94, "magnetic_order": "none"}, "notes_on_the_results": {"notes": ["The plasma frequency is 2.79 eV at 2° from a, 2.03 along b and 1.43 at 2° from the normal to the ab plane, with a root mean square of 2.16. On their own k-mesh, these sums have 0.79 states per eV and atom at the Fermi level.", "The resistivity times λ is 20.2 × 10⁻¹⁶ Ω m² at 2° from a, 32.3 along b and 58.2 at 2° from the normal to the ab plane, with a harmonic mean of 30.8."]}, "run_times": {"this_property": ["r²SCAN single point with band energies, 11 runs (12 atoms, 135 k-points): from 18 s (bands at 320 k-points) to 2.1 min (bands at 1,257 k-points) on 16 vCPUs, summing to 11 min.", "BoltzTraP2, band interpolation and Boltzmann transport, 4 runs (12 atoms): from 4 s (7 bands, 70 irreducible k-points) to 10 s (9 bands, 1,257 irreducible k-points) on 4 vCPUs (AMD EPYC), summing to 22 s.", "BoltzTraP2, band interpolation and Boltzmann transport (12 atoms, 8 bands, 3,473 irreducible k-points): 28 s on 32 vCPUs (Intel Xeon).", "Together these used 3.1 vCPU-hours."]}}